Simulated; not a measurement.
{"series": "The ions of MoCp₂₋ₙ(OH)ₙ, in the gas", "what_changes": "the number of Cp ligands that OH replaces, n", "about": "These values are gathered from the members' own records, and the series may have further members that aren't given here. A pair of members is compared in the methods that have both. The methods disagree on it if two put it in opposite orders, each by more than any stated margin, and it's otherwise too close to tell if one is within that margin. Signs are counted likewise. A percentage is null where the mean size is within the margin. Agreement between methods doesn't show that they're right.", "quantities": [{"quantity": "the vertical ionisation energy, in eV", "methods_and_checks": ["Single points in PySCF, in a triple-zeta basis with diffuse functions (quadruple zeta for CCSD(T)), on ωB97X-D3(BJ) structures, with a shared spin–orbit shift and, unless the value is vertical, zero-point energy. A member may never have been made. The check that follows covers only the members that are marked as within it. On 24 measured vertical ionisation energies of transition metals' compounds (d⁰ and d¹⁰ halides and oxides, metallocenes and two carbonyls), ωB97M-V is off by a mean of 0.22 eV (2.3%), which passes the limit of 5% that was set beforehand, as do its trends."], "members": [{"member": "MoCp2", "note": "It's within the check.", "ωB97M-V": 5.93, "PBE0-D3(BJ)": 5.87, "r²SCAN-D4": 5.92, "B2GP-PLYP-D3(BJ)": 5.98}, {"member": "MoCp(OH)", "ωB97M-V": 6.34, "PBE0-D3(BJ)": 6.23, "r²SCAN-D4": 6.21, "B2GP-PLYP-D3(BJ)": 6.32, "CCSD(T)": 6.35}, {"member": "Mo(OH)2", "ωB97M-V": 7.82, "PBE0-D3(BJ)": 7.92, "r²SCAN-D4": 7.99, "B2GP-PLYP-D3(BJ)": 7.87, "CCSD(T)": 7.98}], "agreement": {"margin": 0.05, "all methods": {"on_each_member's_sign": {"agree": 3, "disagree": 0}, "on_each_pair's_order": {"agree": 3, "disagree": 0}}, "PBE0-D3(BJ) against ωB97M-V": {"on_each_member's_sign": {"agree": 3, "disagree": 0}, "on_each_pair's_order": {"agree": 3, "disagree": 0}, "mean_difference": -0.0233, "mean_absolute_difference_as_percent_of_the_mean_size": 1.3, "mean_absolute_difference_in_changes_between_members_as_percent_of_their_mean_size": 11.1}, "r²SCAN-D4 against ωB97M-V": {"on_each_member's_sign": {"agree": 3, "disagree": 0}, "on_each_pair's_order": {"agree": 3, "disagree": 0}, "mean_difference": 0.01, "mean_absolute_difference_as_percent_of_the_mean_size": 1.5, "mean_absolute_difference_in_changes_between_members_as_percent_of_their_mean_size": 15.9}, "B2GP-PLYP-D3(BJ) against ωB97M-V": {"on_each_member's_sign": {"agree": 3, "disagree": 0}, "on_each_pair's_order": {"agree": 3, "disagree": 0}, "mean_difference": 0.0267, "mean_absolute_difference_as_percent_of_the_mean_size": 0.6, "mean_absolute_difference_in_changes_between_members_as_percent_of_their_mean_size": 3.7}, "CCSD(T) against ωB97M-V": {"on_each_member's_sign": {"agree": 2, "disagree": 0}, "on_each_pair's_order": {"agree": 1, "disagree": 0}, "mean_difference": 0.085, "mean_absolute_difference_as_percent_of_the_mean_size": 1.2, "mean_absolute_difference_in_changes_between_members_as_percent_of_their_mean_size": 10.1}}}, {"quantity": "the adiabatic ionisation energy, in eV", "methods_and_checks": ["Single points in PySCF, in a triple-zeta basis with diffuse functions (quadruple zeta for CCSD(T)), on ωB97X-D3(BJ) structures, with a shared spin–orbit shift and, unless the value is vertical, zero-point energy. A member may never have been made. Each ion has the lowest form that any start reached. Other isomers weren't searched for, and may lie lower. The check that follows covers only the members that are marked as within it. On 23 measured adiabatic ionisation energies of transition metals' compounds (small oxides, carbonyls, Cp compounds and three monofluorides), ωB97M-V is off by a mean of 0.22 eV (2.9%), which passes the limit of 5% that was set beforehand, as do its trends."], "members": [{"member": "MoCp2", "note": "It's within the check.", "ωB97M-V": 5.86, "PBE0-D3(BJ)": 5.81, "r²SCAN-D4": 5.84, "B2GP-PLYP-D3(BJ)": 5.9}, {"member": "MoCp(OH)", "ωB97M-V": 6.19, "PBE0-D3(BJ)": 6.07, "r²SCAN-D4": 6.05, "B2GP-PLYP-D3(BJ)": 6.15, "CCSD(T)": 6.18}, {"member": "Mo(OH)2", "ωB97M-V": 7.06, "PBE0-D3(BJ)": 7.08, "r²SCAN-D4": 7.02, "B2GP-PLYP-D3(BJ)": 6.96, "CCSD(T)": 7.02}], "agreement": {"margin": 0.05, "all methods": {"on_each_member's_sign": {"agree": 3, "disagree": 0}, "on_each_pair's_order": {"agree": 3, "disagree": 0}}, "PBE0-D3(BJ) against ωB97M-V": {"on_each_member's_sign": {"agree": 3, "disagree": 0}, "on_each_pair's_order": {"agree": 3, "disagree": 0}, "mean_difference": -0.05, "mean_absolute_difference_as_percent_of_the_mean_size": 1.0, "mean_absolute_difference_in_changes_between_members_as_percent_of_their_mean_size": 11.7}, "r²SCAN-D4 against ωB97M-V": {"on_each_member's_sign": {"agree": 3, "disagree": 0}, "on_each_pair's_order": {"agree": 3, "disagree": 0}, "mean_difference": -0.0667, "mean_absolute_difference_as_percent_of_the_mean_size": 1.0, "mean_absolute_difference_in_changes_between_members_as_percent_of_their_mean_size": 10.0}, "B2GP-PLYP-D3(BJ) against ωB97M-V": {"on_each_member's_sign": {"agree": 3, "disagree": 0}, "on_each_pair's_order": {"agree": 3, "disagree": 0}, "mean_difference": -0.0333, "mean_absolute_difference_as_percent_of_the_mean_size": 0.9, "mean_absolute_difference_in_changes_between_members_as_percent_of_their_mean_size": 11.7}, "CCSD(T) against ωB97M-V": {"on_each_member's_sign": {"agree": 2, "disagree": 0}, "on_each_pair's_order": {"agree": 1, "disagree": 0}, "mean_difference": -0.025, "mean_absolute_difference_as_percent_of_the_mean_size": 0.4, "mean_absolute_difference_in_changes_between_members_as_percent_of_their_mean_size": 3.4}}}, {"quantity": "the adiabatic electron affinity, in eV", "methods_and_checks": ["Single points in PySCF, in a triple-zeta basis with diffuse functions (quadruple zeta for CCSD(T)), on ωB97X-D3(BJ) structures, with a shared spin–orbit shift and, unless the value is vertical, zero-point energy. A member may never have been made. Each ion has the lowest form that any start reached. Other isomers weren't searched for, and may lie lower. The check that follows covers only the members that are marked as within it. On 36 measured adiabatic electron affinities of transition metals' compounds (mostly oxides and carbonyls, with only two halides), ωB97M-V is off by a mean of 0.20 eV (9.8%), which passes the limit of 12% that was set beforehand, as do its trends."], "members": [{"member": "MoCp2", "note": "It's within the check.", "ωB97M-V": 0.45, "PBE0-D3(BJ)": 0.49, "r²SCAN-D4": 0.5, "B2GP-PLYP-D3(BJ)": 0.76}, {"member": "MoCp(OH)", "note": "In the reference determinant of B2GP-PLYP-D3(BJ), MoCp(OH)⁻ is a mixture of spins (⟨S²⟩ is 1.63, against 0.75 for a pure doublet), which makes B2GP-PLYP-D3(BJ) less sure. In B2GP-PLYP-D3(BJ), MoCp(OH)⁻ slid away from the electronic state that it started in.", "ωB97M-V": 0.32, "PBE0-D3(BJ)": 0.19, "r²SCAN-D4": 0.26, "B2GP-PLYP-D3(BJ)": -0.08, "CCSD(T)": 0.49}, {"member": "Mo(OH)2", "note": "In the reference determinant of B2GP-PLYP-D3(BJ), Mo(OH)2⁻ is a mixture of spins (⟨S²⟩ is 4.06, against 3.75 for a pure quartet), which makes B2GP-PLYP-D3(BJ) less sure.", "ωB97M-V": 0.84, "PBE0-D3(BJ)": 0.59, "r²SCAN-D4": 0.52, "B2GP-PLYP-D3(BJ)": 0.72, "CCSD(T)": 0.87}], "agreement": {"margin": 0.05, "all methods": {"on_each_member's_sign": {"agree": 2, "disagree": 1}, "on_each_pair's_order": {"agree": 2, "disagree": 0, "too_close_to_tell": 1}}, "PBE0-D3(BJ) against ωB97M-V": {"on_each_member's_sign": {"agree": 3, "disagree": 0}, "on_each_pair's_order": {"agree": 3, "disagree": 0}, "mean_difference": -0.113, "mean_absolute_difference_as_percent_of_the_mean_size": 26.1, "mean_absolute_difference_in_changes_between_members_as_percent_of_their_mean_size": 55.8}, "r²SCAN-D4 against ωB97M-V": {"on_each_member's_sign": {"agree": 3, "disagree": 0}, "on_each_pair's_order": {"agree": 2, "disagree": 0, "too_close_to_tell": 1}, "mean_difference": -0.11, "mean_absolute_difference_as_percent_of_the_mean_size": 26.7, "mean_absolute_difference_in_changes_between_members_as_percent_of_their_mean_size": 71.2}, "B2GP-PLYP-D3(BJ) against ωB97M-V": {"on_each_member's_sign": {"agree": 2, "disagree": 1}, "on_each_pair's_order": {"agree": 2, "disagree": 0, "too_close_to_tell": 1}, "mean_difference": -0.07, "mean_absolute_difference_as_percent_of_the_mean_size": 51.6, "mean_absolute_difference_in_changes_between_members_as_percent_of_their_mean_size": 136.5}, "CCSD(T) against ωB97M-V": {"on_each_member's_sign": {"agree": 2, "disagree": 0}, "on_each_pair's_order": {"agree": 1, "disagree": 0}, "mean_difference": 0.1, "mean_absolute_difference_as_percent_of_the_mean_size": 17.2, "mean_absolute_difference_in_changes_between_members_as_percent_of_their_mean_size": 26.9}}}, {"quantity": "the peak of the total cross section for ionisation by electrons, in Å²", "methods_and_checks": ["The binary-encounter-Bethe (BEB) model, on PySCF's Hartree–Fock orbitals with its threshold moved to DFT's ionisation energy, or on G₀W₀'s levels from ωB97X-D3(BJ). Both have core potentials beyond Ne. On 1 measured peak cross section of a transition metal's compound, BEB on Hartree–Fock's levels is off by 0.30 Å² (2.0%), but that is too few to judge."], "members": [{"member": "MoCp2", "BEB on Hartree–Fock's levels": 27.6, "BEB on G₀W₀'s levels": 32.4}, {"member": "MoCp(OH)", "BEB on Hartree–Fock's levels": 18.2, "BEB on G₀W₀'s levels": 21.5}, {"member": "Mo(OH)2", "BEB on Hartree–Fock's levels": 8.54, "BEB on G₀W₀'s levels": 10.3}], "agreement": {"BEB on G₀W₀'s levels against BEB on Hartree–Fock's levels": {"on_each_member's_sign": {"agree": 3, "disagree": 0}, "on_each_pair's_order": {"agree": 3, "disagree": 0}, "mean_difference": 3.29, "mean_absolute_difference_as_percent_of_the_mean_size": 18.1, "mean_absolute_difference_in_changes_between_members_as_percent_of_their_mean_size": 15.9}}}, {"quantity": "the mean static electronic polarisability, in Å³", "methods_and_checks": ["ωB97M-V without its VV10 term, in PySCF, with all electrons in x2c-TZVPPall and diffuse functions. The polarisability is the electronic part alone, from the dipole in small static fields. The check that follows covers only the members that are marked as within it. On 16 measured polarisabilities (of hydrides, halides, three metallocenes and OsO4), ωB97M-V is off by a mean of 0.31 Å³ (3.6%), which passes the limit of 6% that was set beforehand, as do its trends."], "members": [{"member": "MoCp2", "ωB97M-V": 20.5}, {"member": "MoCp(OH)", "ωB97M-V": 14.1}, {"member": "Mo(OH)2", "ωB97M-V": 8.55}]}]}